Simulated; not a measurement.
{"formula": "CdSe", "space_group": "P6_3mc", "property": "the optical frequencies, with the atoms that move in each", "method": {"name": "lattice dynamics at Γ, starting from the crystal as relaxed in HSEsol", "program": "our DFT code", "run_in": "HSEsol", "as_run": ["Our DFT code calculated the vibrations at Γ by perturbation theory in HSEsol, for the relaxed crystal."], "in_general": "The harmonic frequencies at the zone centre of the primitive cell are calculated in the ground state's own method and magnetic order, for a metal or an insulator. They leave out the longitudinal shift, anharmonicity and the rest of the zone, so they can't show that a crystal is stable. Against 15 or more crystals' measurements, r²SCAN's and HSE06's highest frequency was typically 2 or 3% off, more if soft. Our DFT code gives the force constants, or VASP the forces on displaced atoms, from which our own scripts take them. The scripts impose the crystal's symmetry and the acoustic sum rule, and find the modes."}, "notes": ["Our DFT code calculated the vibrations at Γ by perturbation theory in HSEsol, for the relaxed crystal."], "values": {"lowest_optical_vibration_at_Γ_in_cm⁻¹": 36, "highest_vibration_at_Γ_without_the_longitudinal_shift_in_cm⁻¹": 191}, "structure": {"cell": {"a": 4.296, "c": 6.999}, "sites": [["Cd", "2b", "1/3", "2/3", 0], ["Se", "2b", "1/3", "2/3", 0.376]], "relaxed_in": "HSEsol", "starting_structure": "a measured one from the Crystallography Open Database"}, "notes_on_the_results": {"notes": ["Optical vibrations at Γ in cm⁻¹, each with the element that has the largest share of its kinetic energy: 36 (×2, 65% Cd), 126 (87% Cd), 168 (59% Se), 173 (×2, 59% Se), 176 (×2, 65% Se), 191 (87% Se). In a polar crystal these are the transverse frequencies.", "Each element's frequency in cm⁻¹, if one of its atoms moved in every primitive cell, all in step, with the other atoms held, as a root mean square over sites and directions: Cd 114 and Se 145. The root mean square of all the frequencies at Γ, with the three acoustic ones as zero, is 130 cm⁻¹."]}, "run_times": {"this_calculation": ["Our DFT code, HSEsol DFPT Γ-point phonons with their ground state (4 atoms, 245 k-points): 3.2 min on 32 vCPUs (Intel Xeon)."]}}